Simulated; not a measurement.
{"formula": "La2MgCoZn", "space_group": "P4/mmm", "property": "relaxed structure and formation energy", "method": {"name": "r²SCAN", "program": "dft", "known_error": "On alloys and other crystals with few anions or none in our tests, it missed measured formation enthalpies by 0.05 eV per atom and volumes by 1.5% on average. Its competing phases and elements may have used any of our builds. Put on one zero, their energies agreed within 0.13 meV per atom in nine of ten, but about one magnetic run in fifty ended in another state."}, "notes": ["A learned potential took the relaxation's first steps, and DFT finished it. No distortion of lower symmetry was looked for, except any that an order of spins or orbitals brings, so the crystal may be unstable against one.", "The hull is built from a list of measured and predicted phases of these elements, in the same method. Most of those were relaxed by a learned potential and then loosely by DFT, which in a few left the potential's cell as it was.", "In our tests the cohesive energies of 22 transition metals missed by 0.4 eV per atom on average, and a compound carries its elements' errors in proportion.", "The states at the Fermi level are averaged over about 0.1 eV.", "Our list of phases has no other structure of this formula, so none was compared.", "r²SCAN puts the magnetic metals Cr, Fe and Co too low in energy beside many of their compounds, so one that has been made can seem unstable, most of all where that element is among its competing phases. In our tests, the formation energies of CoSb, Co₂P, Zr₂Co, HfCo₂, FeGe, FeSi and Cr₃Si lay about 0.1 to 0.2 eV per atom above measured ones, but those of Pt's alloys with Cr or Fe (CrPt₃, FePt, FePt₃ and Fe₃Pt) lay about as far below."], "structure": {"cell": {"a": 5.212, "c": 4.828}, "sites": [["La", "2e", 0, 0.5, 0.5], ["Mg", "1a", 0, 0, 0], ["Co", "1d", 0.5, 0.5, 0.5], ["Zn", "1c", 0.5, 0.5, 0]], "relaxed_in": "r²SCAN", "before_relaxation": {"source": "a calculated one from the Alexandria database", "space_group": "P4/mmm", "cell": {"a": 5.245, "c": 4.846}, "sites": [["La", "2e", 0, 0.5, 0.5], ["Mg", "1a", 0, 0, 0], ["Co", "1d", 0.5, 0.5, 0.5], ["Zn", "1c", 0.5, 0.5, 0]]}}, "values": {"formation_energy_eV_per_atom": -0.052, "energy_above_hull_meV_per_atom": 146, "cohesive_energy_eV_per_atom": 3.21, "band_gap_eV": 0.0, "states_at_fermi_level_per_eV_per_atom": 0.84, "unenhanced_sommerfeld_coefficient_mJ_per_K2_per_mol_of_atoms": 1.98, "density_g_per_cm3": 5.4, "volume_Å3_per_atom": 26.23, "magnetic_order": "none", "dimensions_of_bonding": 3, "is_polar": false, "nearest_neighbours_Å": {"Co–Zn": 2.41, "La–Co": 2.61, "La–Mg": 3.55}, "neighbours": {"La": "2 Co at 2.61 Å (180° apart), 4 Mg at 3.55 Å, 4 Zn at 3.55 Å and 4 La at 3.69 Å", "Mg": "8 La at 3.55 Å", "Co": "2 Zn at 2.41 Å and 4 La at 2.61 Å", "Zn": "2 Co at 2.41 Å (180° apart)"}, "shortest_distances_of_other_pairs_Å": {"Mg–Zn": 3.69}, "lowest_mixture_of_other_formulas": [{"formula": "LaMgZn", "space_group": "P-62m", "share_of_atoms": 0.6, "formation_energy_eV_per_atom": -0.284, "structure_is_by_analogy": true}, {"formula": "LaCo", "space_group": "P6_3/mmc", "share_of_atoms": 0.4, "formation_energy_eV_per_atom": -0.07, "structure_is_from": "our own calculations"}], "energy_above_that_mixture_meV_per_atom": 146}, "notes_on_the_results": {"notes": ["The formation energy is relative to double hcp La, hcp Mg, ferromagnetic fcc Co (lower in r²SCAN than its usual form) and hcp Zn.", "No lower state came from starting with parallel or opposed spins. The first, coarse run had moments, which died in the relaxation."]}, "run_times": {"relaxation_and_ground_state": ["The learned potential PET-OMat, first guess at the structure, which DFT may not use (5 atoms): 9 s on 4 vCPUs (AMD EPYC).", "r²SCAN single point, 12 runs: from 6 s (5 atoms, 320 k-points, light settings) to 27 s (10 atoms, 160 k-points, spin-polarised, light settings) on 4 vCPUs, summing to 2.9 min.", "r²SCAN relaxation, 2 runs (5 atoms, 288 k-points, spin-polarised, 4 steps): 58 to 63 s each on 4 vCPUs (Intel Xeon).", "r²SCAN single point with band energies (5 atoms, 320 k-points, bands at 174 k-points): 12 s on 4 vCPUs (Intel Xeon).", "Together these used 21 vCPU-minutes."]}}